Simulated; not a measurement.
{"formula": "Al", "space_group": "Fm-3m", "property": "sound speeds, the Debye temperature, and rough estimates of the thermal conductivity", "method": {"name": "Christoffel's equation for sound, starting from the crystal as relaxed in PBE+D3", "program": "dft", "run_in": "PBE+D3", "by_quantity": ["Debye temperature, longitudinal speed of sound, transverse speed of sound: PBE+D3, from the elastic constants"], "in_general": "The elastic constants, from strained cells in the ground state's own method, give the speeds and the Debye temperature. Cahill's model gives the conductivity of a glass, and Slack's formula a rough one for the crystal, with no scattering calculated and the anharmonicity guessed from Poisson's ratio. In our test on 51 measured crystals, with r²SCAN's elastic constants, Slack's was typically off by a factor of 2.6, either way. The ground state's own program gives the stresses. Our own scripts fit the elastic constants to them, and apply the published formulas."}, "values": {"longitudinal_sound_speed_of_a_polycrystal_in_km/s": 7.0, "shear_sound_speed_of_a_polycrystal_in_km/s": 3.66, "Debye_mean_of_the_sound_speeds_in_km/s": 4.09, "highest_sound_speed_in_any_direction_in_km/s": 7.14, "lowest_sound_speed_in_any_direction_in_km/s": 3.38, "acoustic_impedance_of_a_polycrystal_in_MRayl": 19.9, "Debye_temperature_from_the_elastic_constants_in_K": 486, "least_lattice_thermal_conductivity_at_300_K_by_Cahill's_model_in_W/(m_K)": 1.06, "lattice_thermal_conductivity_at_300_K_by_Slack's_formula_in_W/(m_K)": null}, "structure": {"cell": {"a": 3.981}, "sites": [["Al", "4a", 0, 0, 0]], "relaxed_in": "PBE+D3", "starting_structure": "a measured one from the Crystallography Open Database"}, "notes_on_the_results": {"notes": ["Sound, from the elastic constants by the DFT code's PBE+D3: in a polycrystal 7.00 km/s lengthwise and 3.66 in shear, from a bulk modulus of 88.3 GPa, a shear modulus of 38.1 GPa and a density of 2.84 g/cm³. Its acoustic impedance is 19.9 MRayl.", "The three waves' speeds in km/s are 6.81, 3.86 and 3.86 along a. Over all directions they range from 3.38 to 7.14.", "Debye temperature: 486 K, from a mean speed of 4.09 km/s, which is over the single crystal's directions and weights the slowest waves most.", "Cahill's model gives 1.06 W/(m K) at 300 K for the conductivity that its lattice would have as a glass, which is roughly the least that it could have.", "In PBE+D3 it is a metal, whose electrons carry and scatter heat, so Slack's estimate is left out."]}, "run_times": {"this_calculation": ["PBE+D3 relaxation in a fixed cell for the elastic constants, 2 runs (1 atom, 29×29×29 k-mesh, 1 step): 12 to 13 s each on 4 vCPUs (AMD EPYC)."]}}